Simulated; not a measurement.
{"material": "amorphous B₄₅Si₃₂N₂₃ at 2.459 g/cm³", "nominal_atomic_percent": {"B": 45.0, "N": 23.0, "Si": 32.0}, "how_its_cells_were_made": "Learned potentials (NEPs) cooled 6 melts of about 100 atoms (starting temperature 3000 to 3400 K) at 6.6 to 29 K/ps, at the stated density. Of several coolings of each, the amorphous one of lowest energy was annealed by the learned potential PET-MAD. The amorphous ones were 6 from NEP89. VASP, in r²SCAN+rVV10 without spin, then relaxed each glass's atoms at 0 K. Springs hindered gas molecules from forming while it was hot. The density is an input. So fast a quench leaves far more dangling bonds than a real film has, and the composition may really crystallise or unmix.", "caution": "Some of these results are doubtful; see the notes after them.", "cell": "Number 6 of 6. One cell's values scatter about the glass's.", "atoms_in_the_cell": {"B": 45, "N": 23, "Si": 32}, "structure": {"method": "A learned potential's quench, last relaxed in r²SCAN+rVV10 by our DFT code.", "cubic_cell_side_angstrom": 10.486, "positions_angstrom": {"B": [[3.78, 4.9, 2.76], [1.06, 0.13, 8.2], [7.73, 4.61, 4.43], [6.72, 3.69, 9.19], [7.57, 5.3, 6.0], [10.44, 1.94, 6.31], [3.38, 10.03, 2.72], [9.95, 3.99, 0.84], [5.95, 3.81, 3.07], [1.56, 1.19, 6.76], [5.79, 5.94, 1.75], [10.36, 7.88, 2.4], [8.47, 10.46, 1.61], [5.94, 5.13, 9.68], [4.53, 6.15, 5.7], [2.42, 4.04, 6.61], [9.38, 1.15, 7.52], [6.61, 7.45, 1.47], [1.91, 6.57, 3.22], [6.06, 7.93, 5.38], [1.03, 2.69, 2.52], [6.79, 6.83, 6.53], [0.44, 1.81, 8.18], [7.11, 6.35, 9.46], [9.57, 9.04, 6.19], [8.75, 4.81, 7.19], [7.49, 7.26, 8.18], [1.23, 2.88, 7.02], [6.89, 7.89, 2.97], [8.43, 3.99, 8.67], [5.85, 6.3, 8.17], [2.04, 9.0, 2.79], [5.84, 5.35, 6.61], [5.59, 4.4, 8.02], [3.96, 8.01, 3.89], [8.52, 6.65, 6.81], [8.18, 0.9, 0.02], [8.75, 5.89, 8.73], [7.02, 0.33, 2.41], [7.93, 4.82, 2.06], [7.81, 4.84, 10.04], [7.19, 3.84, 7.31], [8.67, 9.7, 0.01], [9.94, 9.98, 7.63], [7.76, 9.59, 4.45]], "N": [[6.49, 4.76, 2.13], [0.65, 9.11, 2.48], [2.61, 5.29, 3.47], [4.28, 1.28, 4.84], [8.55, 5.08, 3.32], [0.17, 3.81, 2.13], [4.32, 5.76, 1.72], [4.39, 9.37, 3.46], [7.1, 8.3, 4.23], [8.62, 4.59, 0.81], [0.49, 6.62, 2.82], [2.0, 2.69, 3.63], [8.96, 9.86, 5.12], [6.91, 3.35, 4.07], [4.49, 3.61, 3.12], [4.78, 7.21, 4.75], [9.61, 7.53, 6.27], [0.36, 4.64, 4.77], [6.88, 0.3, 3.91], [5.59, 9.34, 5.87], [2.61, 7.79, 3.35], [3.72, 0.91, 2.12], [0.95, 1.43, 1.76]], "Si": [[10.29, 9.17, 9.49], [3.56, 1.24, 6.49], [3.9, 3.26, 7.8], [2.75, 6.01, 6.74], [10.24, 5.11, 3.26], [2.38, 1.19, 0.83], [3.64, 2.16, 3.49], [0.68, 3.45, 9.66], [8.55, 8.29, 1.45], [5.62, 8.86, 0.42], [2.01, 4.15, 4.63], [3.42, 8.29, 10.34], [4.46, 9.63, 7.17], [2.98, 3.06, 10.04], [2.43, 6.36, 9.57], [5.26, 10.35, 4.56], [6.14, 0.39, 8.2], [10.34, 0.23, 2.44], [4.12, 5.06, 0.12], [2.0, 9.98, 9.83], [0.75, 7.3, 6.92], [7.57, 1.86, 4.64], [7.46, 1.83, 6.92], [7.25, 9.09, 9.18], [4.17, 7.5, 8.2], [10.24, 3.97, 6.22], [0.12, 6.8, 9.13], [1.3, 9.64, 6.48], [9.2, 2.15, 9.3], [6.37, 1.82, 10.0], [5.42, 0.64, 1.26], [9.72, 0.98, 4.64]]}}, "density": {"method": "It's an input.", "g_per_cm3": 2.46}, "pressure": {"method": "The static pressure at that density, in r²SCAN+rVV10 by our DFT code.", "known_error": "It was within 1.5 GPa of VASP's in 19 films. It depends on the quench, and isn't a prediction of a deposited film's stress.", "gpa": -1.5}, "thermal_conductivity": {"method": "Calculated by the harmonic theory of Allen and Feldman, in r²SCAN+rVV10 without spin, by our plane-wave PAW DFT code. That relaxed the cell's atoms again at its volume, to 0.003 eV/Å, and found its force constants by perturbation theory, at 500 eV and the k-point (¼, ¼, ¼). They were interpolated to 4×4×4 wavevectors. The long-ranged forces of the Born charges are left out in this cell, where the filled and empty levels at that k-point, which may be a defect's, lie within 0.5 eV, and the levels there are smeared by 0.05 eV. A mode's diffusivity sums its couplings to the others by the heat flux, and we gave that sum's delta function a Gaussian's standard deviation of 1.7 meV, which is four spacings of the lower half of the modes. The modes have Bose–Einstein statistics, and the structure is frozen at every temperature. Anharmonicity, the long free paths of sound waves, any electrons' heat and a film's interfaces are left out.", "known_error": "It failed its check, and can read far too low. For 17 films of silicon nitride, silicon and carbon at room temperature, it gave a median 0.7 of the measured value, and 0.4 to 1.0 for eight in ten. It told them apart no better than one constant does. Hydrogenated silicon came out at a third of the measured value, and a bulk diamond-like carbon at under a tenth. Three carbon films read 0.8 to 1.5 at room temperature, and 0.4 to 0.9 at 100 K.", "cautions": ["Some of these results are doubtful; see the notes after them."], "at_300_k_w_per_m_k": 0.955, "along_x_y_and_z_at_300_k_w_per_m_k": [1.07, 1.01, 0.787], "by_temperature_w_per_m_k": {"100 K": 0.408, "150 K": 0.619, "200 K": 0.771, "250 K": 0.879, "300 K": 0.955, "400 K": 1.05, "500 K": 1.11, "600 K": 1.14}, "notes_on_the_results": {"cautions": ["In this cell, halving or doubling the Gaussian changes the value at 100 K by 12%."]}}, "notes_on_the_results": {"caution": ["Some or all of this glass's cells have partly unmixed, into domains about as wide as a cell. So the values can depend on the cell's size, and needn't be a uniform glass's."]}, "run_times": ["r²SCAN+rVV10 relaxation, perturbation theory and Allen–Feldman sums in our DFT code (100 atoms): 435 s on 16 vCPUs (AMD EPYC)."]}